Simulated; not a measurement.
{"formula": "Tl2BiP2S7", "space_group": "C2/c", "property": "the band gap in LAK, TASK, mTASK or HLE17, semilocal stand-ins for a hybrid", "method": {"name": "a meta-GGA made for gaps, starting from the crystal as relaxed in r²SCAN+rVV10", "program": "VASP 6.6.1", "settings": {"functional": "LAK"}, "run_in": "LAK", "in_general": "Each meta-GGA is self-consistent on the ground state's structure and magnetic order, without spin–orbit coupling. Against measured gaps, our mean signed errors for s–p semiconductors and for insulators over 4.5 eV were: TASK +0.1 and −0.5 eV, mTASK +0.4 and +0.5, LAK −0.2 and −2.4, HLE17 −0.3 and −1.7, and r²SCAN −0.6 and −2.5. All were low for oxides with empty d shells, and TASK averaged −0.7 in oxides and fluorides. VASP gives the levels, and our own scripts find the band edges. Any check in GPAW calls Libxc through a wrapper of our own for LAK and HLE17, and makes some of its PAW files afresh."}, "values": {"band_gap_in_LAK_in_eV": 2.54, "excess_of_the_least_direct_gap_over_the_band_gap_in_LAK_in_eV": 0.11}, "structure": {"cell": {"a": 23.042, "b": 6.69, "c": 18.422, "beta": 121.01}, "sites": [["Tl", "8f", 0.0095, 0.0288, 0.3831], ["Tl", "8f", 0.1799, 0.4966, 0.5258], ["Bi", "8f", 0.1616, 0.4525, 0.7452], ["P", "8f", 0.049, 0.4773, 0.811], ["P", "8f", 0.163, 0.0065, 0.1351], ["S", "8f", 0.0256, 0.48, 0.9006], ["S", "8f", 0.098, 0.2237, 0.8095], ["S", "8f", 0.0986, 0.2301, 0.5842], ["S", "8f", 0.1013, 0.2804, 0.308], ["S", "8f", 0.1051, 0.257, 0.1005], ["S", "8f", 0.218, 0.032, 0.765], ["S", "8f", 0.2288, 0.0124, 0.0911]], "relaxed_in": "r²SCAN+rVV10", "starting_structure": "a measured one from the Crystallography Open Database"}, "notes_on_the_results": {"notes": ["Band gap in LAK, by VASP, on the structure that r²SCAN+rVV10 gave: 2.54 eV, indirect, from a point near k = (0, 0.33, 0) to a point near k = (0.33, 0, −0.33). The least direct gap is 2.65 eV, at Γ. Here k is in the reciprocal axes of the conventional cell.", "Band gap in r²SCAN+rVV10 itself, by our DFT code in the ground state: 2.29 eV, indirect, from a point near k = (0, 0.33, 0) to a point near k = (0.31, 0, −0.38)."]}, "run_times": {"this_calculation": ["VASP, LAK ground state and band-edge search (48 atoms, 10 k-points): 2.8 h on 16 vCPUs (AMD EPYC)."]}}